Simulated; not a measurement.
{"formula": "CaY2Al9", "space_group": "R-3m", "property": "optical response and colour of a metal", "method": {"name": "r²SCAN", "program": "dft", "known_error": "In our tests on 21 metals, its reflectance near 633 nm missed the measured one by 4 percentage points in the median, but by 19 to 28 in copper, TiN and AuAl₂, and in an earlier test by 38 in VN."}, "notes": ["The spectrum is that of independent particles, without local fields or spin–orbit coupling. The free electrons' damping isn't calculated, but taken as 0.1 eV. The transitions between bands are smeared by 0.1 eV, and their lifetimes, which would smooth peaks and dips, are left out.", "A reflectance is a flat surface's at normal incidence, and the colour is that of its mirror reflection in daylight. They and ε are means over polarisations. The film is free-standing and has that mean ε, and the sunlight is AM1.5G. The sphere is far smaller than the wavelength, and a value for a range is a mean over photon energy. The dip is the lowest clear local minimum from 390 to 750 nm, and its place is only rough.", "The lowest plasmon is taken as the first energy at which ε₁ rises through zero with an ε₂ under 2, or under 5 if that zero is sharp. The strongest peak of energy loss can lie far higher. Over 8 eV ε₁ often grazes zero, so the plasmon can be many eV wide, and another zero could have counted. Its energy hasn't been tested against measurement."], "values": {"unscreened_plasma_energy_of_free_electrons_eV": 3.52, "least_unscreened_plasma_energy_over_polarisations_eV": 3.35, "polarisation_of_plasmon_and_onset": "none, as they are those of the mean ε", "lowest_plasmon_eV": 14.26, "interband_onset_eV": null, "reflectance_percent": {"450 nm": 64, "550 nm": 63, "633 nm": 68, "650 nm": 69}, "permittivity_at_633_nm": {"ε1": -13, "ε2": 27}, "dip_in_reflectance": {"wavelength_nm": 510, "reflectance_percent": 62}, "interband_ε2": {"0.5 eV": 128, "0.75 eV": 76, "1 eV": 55, "1.25 eV": 47, "1.5 eV": 40, "2 eV": 25, "3 eV": 19, "5 eV": 4.7}, "plasmonic_quality_−ε1/ε2_at_633_nm": 0.47, "colour_CIELAB": {"L*": 84, "a*": 3, "b*": 0, "C*": 3}, "sunlight_absorbed_by_an_opaque_piece_percent": 32, "daylight_through_a_10_nm_film_percent": 17, "width_of_hyperbolic_range_eV": 0.0, "absorption_of_a_small_sphere_in_water_um2_per_um3": {"400 to 700 nm": 11, "700 to 1350 nm": 3.2}, "mean_interband_ε2_from_800_to_2500_nm": 64}, "structure": {"cell": {"a": 5.599, "c": 26.24}, "sites": [["Ca", "3a", 0, 0, 0], ["Y", "6c", 0, 0, 0.1425], ["Al", "3b", 0, 0, 0.5], ["Al", "6c", 0, 0, 0.3358], ["Al", "18h", 0.163, 0.837, 0.249]], "relaxed_in": "r²SCAN", "starting_structure": "a calculated one from the Alexandria database"}, "ground_state": {"method": "r²SCAN", "program": "dft", "energy_above_hull_meV_per_atom": 39, "magnetic_order": "none"}, "notes_on_the_results": {"notes": ["The free electrons' plasma energy is 3.52 eV (3.6 across c and 3.3 along c). With the transitions between bands, the lowest plasmon lies at 14.26 eV, where the mean ε₁ rises through zero and ε₂, with the free electrons' part, is 0.09.", "The mean ε₂ of the transitions between bands is already over 1 at 0.3 eV, the lowest energy that is looked at, so no onset is given. A clear window, in which it stays under 1 just above the plasmon, is looked for only where the plasmon lies under 5 eV.", "At 633 nm, depending on the polarisation, it reflects 67% across c and 70% along c, a contrast of 3 points.", "The absorption of a small sphere of it in water has no strong, clear peak between 0.5 and 5 eV, but rises to 76 μm² per μm³ by 5 eV. The sphere's plasmon needs ε₁ near −3.5 and a small ε₂."]}, "run_times": {"this_property": ["r²SCAN single point with independent-particle optics (12 atoms, 256 k-points, 116 bands, k·p interpolation between the k-points): 67 s on 4 vCPUs (AMD EPYC)."]}}